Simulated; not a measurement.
{"material": "amorphous Si₀.₇La₀.₃O₁.₈₅ on GaN", "family": "amorphous insulators on GaN and silicon carbide", "design": {"channel": "GaN", "host": "Si", "guest": "La", "share": 0.3, "nitrogen": 0}, "what": "one periodic stack of amorphous Si₀.₇La₀.₃O₁.₈₅ and GaN(0001), with two interfaces", "formula": "Ga120La12H18N120O83Si28", "method": "Quenched from the melt with the learned potential PET-MAD, and partly relaxed in r²SCAN with the channel's inner planes held. The barriers use this stack's line-up, HSE06 edges for the channel, and dielectric-dependent PBE0 edges for the vibrating glass. The channel is two mirrored halves, whose backs are capped with hydrogen and face each other across a gap.", "check_against_measurements": {"summary": "Barriers for holes were compared with 18 photoemission values from three groups, mostly of simple oxides on GaN. A change of insulator within one group's values was 0.63 eV off, against 1.03 eV for predicting no change, but among the metal oxides alone it was hardly better than predicting no change. Barriers for electrons failed the same check (1.6 eV off, no better than no change), and oxynitrides, the interface's own dipole and the other properties are unchecked.", "properties": {"barrier for holes": {"bar": "missed, with an error in a change of 0.63 eV, where 0.5 was allowed and predicting no change gives 1.03", "least_change_taken_as_resolved": "0.65 eV"}}, "failed": {"barrier for electrons": "an error in a change of 1.63 eV, against a bar of 0.50 and 1.60 for predicting no change"}}, "known_limit": "Against 12 measured cases on GaN and SiC, ten of this method's conduction edges were within about 0.8 eV, as often high as low. MgO's was about 3 eV too low, and that of an oxide of Al and Ti 1.5 eV too high. So a change in the barrier for electrons between insulators was no better than predicting none.", "caveats": ["By our own rule, a cell is partly crystallised if its cations' strongest Bragg peak is over half a perfect crystal's. Glassy ones have 0.15 to 0.4 of it, and some lie between.", "The hybrid's gaps of these glasses can miss those of real films by about 2 eV either way. Silica's is 9.9 eV against a measured 8.9 (Afanas'ev and Stesmans, 2000), and MgO's barriers on GaN are 2.3 eV for holes and 0.1 for electrons, against a measured 1.2 and 2.8 (Supardan and colleagues, 2019)."], "against_photoemission": "This very pair wasn't compared. In the check's SiO₂ on GaN, the barrier for holes is within 0.1 eV of the median of 2 series of measurements (whose values span 1.2 eV). This design may miss by another amount.", "quench_ps": 13.8, "partly_crystallised": false, "strongest_bragg_peak_of_the_cations": 0.161, "barriers_ev": {"electrons": 3.398, "holes": 1.35}, "r2scan_gap_at_one_k_point_ev": 1.822, "largest_force_left_ev_angstrom": 0.14, "structure_from_learned_potential": {"lattice_angstrom": [[9.567, 5.524, 0.0], [-9.567, 5.524, 0.0], [0.0, 0.0, 47.119]], "sites_fractional": [["Ga", 0.0041, 0.5, 0.5962], ["Ga", 0.1659, 0.8263, 0.5959], ["Ga", 0.9982, 0.9946, 0.593], ["Ga", 0.1642, 0.33, 0.5932], ["Ga", 0.3327, 0.665, 0.5947], ["Ga", 0.3316, 0.1649, 0.5963], ["Ga", 0.4929, 0.4928, 0.5945], ["Ga", 0.668, 0.8301, 0.595], ["Ga", 0.5055, 0.9995, 0.5958], ["Ga", 0.6675, 0.3442, 0.5982], ["Ga", 0.8272, 0.659, 0.5905], ["Ga", 0.8361, 0.1616, 0.5981], ["N", 0.1665, 0.665, 0.5805], ["N", 0.3337, 0.9978, 0.584], ["N", 0.1672, 0.1638, 0.5806], ["N", 0.3289, 0.4979, 0.5805], ["N", 0.5023, 0.8312, 0.5818], ["N", 0.498, 0.3282, 0.5818], ["N", 0.6609, 0.6583, 0.5811], ["N", 0.8317, 0.9968, 0.581], ["N", 0.6727, 0.1749, 0.5846], ["N", 0.8369, 0.4979, 0.5817], ["N", 0.9979, 0.8261, 0.5821], ["N", 0.9974, 0.3304, 0.5825], ["Ga", 0.1665, 0.6662, 0.54], ["Ga", 0.3337, 0.0, 0.5412], ["Ga", 0.1677, 0.167, 0.5398], ["Ga", 0.3325, 0.5001, 0.5397], ["Ga", 0.5001, 0.8329, 0.5404], ["Ga", 0.5, 0.3323, 0.5405], ["Ga", 0.6649, 0.6657, 0.5395], ["Ga", 0.8328, 0.0003, 0.5402], ["Ga", 0.6685, 0.1689, 0.5418], ["Ga", 0.8339, 0.4981, 0.54], ["Ga", 0.0009, 0.833, 0.5398], ["Ga", 0.9992, 0.3328, 0.5407], ["N", 0.0, 0.5, 0.5268], ["N", 0.1667, 0.8333, 0.5268], ["N", 0.0, 0.0, 0.5268], ["N", 0.1667, 0.3333, 0.5268], ["N", 0.3333, 0.6667, 0.5268], ["N", 0.3333, 0.1667, 0.5268], ["N", 0.5, 0.5, 0.5268], ["N", 0.6667, 0.8333, 0.5268], ["N", 0.5, 0.0, 0.5268], ["N", 0.6667, 0.3333, 0.5268], ["N", 0.8333, 0.6667, 0.5268], ["N", 0.8333, 0.1667, 0.5268], ["Ga", 0.0, 0.5, 0.4852], ["Ga", 0.1667, 0.8333, 0.4852], ["Ga", 0.0, 0.0, 0.4852], ["Ga", 0.1667, 0.3333, 0.4852], ["Ga", 0.3333, 0.6667, 0.4852], ["Ga", 0.3333, 0.1667, 0.4852], ["Ga", 0.5, 0.5, 0.4852], ["Ga", 0.6667, 0.8333, 0.4852], ["Ga", 0.5, 0.0, 0.4852], ["Ga", 0.6667, 0.3333, 0.4852], ["Ga", 0.8333, 0.6667, 0.4852], ["Ga", 0.8333, 0.1667, 0.4852], ["N", 0.1667, 0.6667, 0.4716], ["N", 0.3333, 1.0, 0.4716], ["N", 0.1667, 0.1667, 0.4716], ["N", 0.3333, 0.5, 0.4716], ["N", 0.5, 0.8333, 0.4716], ["N", 0.5, 0.3333, 0.4716], ["N", 0.6667, 0.6667, 0.4716], ["N", 0.8333, 1.0, 0.4716], ["N", 0.6667, 0.1667, 0.4716], ["N", 0.8333, 0.5, 0.4716], ["N", 0.0, 0.8333, 0.4716], ["N", 1.0, 0.3333, 0.4716], ["Ga", 0.1667, 0.6667, 0.4301], ["Ga", 0.3333, 1.0, 0.4301], ["Ga", 0.1667, 0.1667, 0.4301], ["Ga", 0.3333, 0.5, 0.4301], ["Ga", 0.5, 0.8333, 0.4301], ["Ga", 0.5, 0.3333, 0.4301], ["Ga", 0.6667, 0.6667, 0.4301], ["Ga", 0.8333, 1.0, 0.4301], ["Ga", 0.6667, 0.1667, 0.4301], ["Ga", 0.8333, 0.5, 0.4301], ["Ga", 0.0, 0.8333, 0.4301], ["Ga", 1.0, 0.3333, 0.4301], ["N", 0.0, 0.5, 0.4165], ["N", 0.1667, 0.8333, 0.4165], ["N", 0.0, 0.0, 0.4165], ["N", 0.1667, 0.3333, 0.4165], ["N", 0.3333, 0.6667, 0.4165], ["N", 0.3333, 0.1667, 0.4165], ["N", 0.5, 0.5, 0.4165], ["N", 0.6667, 0.8333, 0.4165], ["N", 0.5, 0.0, 0.4165], ["N", 0.6667, 0.3333, 0.4165], ["N", 0.8333, 0.6667, 0.4165], ["N", 0.8333, 0.1667, 0.4165], ["Ga", 0.0, 0.5, 0.375], ["Ga", 0.1667, 0.8333, 0.375], ["Ga", 0.0, 0.0, 0.375], ["Ga", 0.1667, 0.3333, 0.375], ["Ga", 0.3333, 0.6667, 0.375], ["Ga", 0.3333, 0.1667, 0.375], ["Ga", 0.5, 0.5, 0.375], ["Ga", 0.6667, 0.8333, 0.375], ["Ga", 0.5, 0.0, 0.375], ["Ga", 0.6667, 0.3333, 0.375], ["Ga", 0.8333, 0.6667, 0.375], ["Ga", 0.8333, 0.1667, 0.375], ["N", 0.1667, 0.6667, 0.3614], ["N", 0.3333, 1.0, 0.3614], ["N", 0.1667, 0.1667, 0.3614], ["N", 0.3333, 0.5, 0.3614], ["N", 0.5, 0.8333, 0.3614], ["N", 0.5, 0.3333, 0.3614], ["N", 0.6667, 0.6667, 0.3614], ["N", 0.8333, 1.0, 0.3614], ["N", 0.6667, 0.1667, 0.3614], ["N", 0.8333, 0.5, 0.3614], ["N", 0.0, 0.8333, 0.3614], ["N", 1.0, 0.3333, 0.3614], ["H", 0.3333, 1.0, 0.3398], ["H", 0.1667, 0.1667, 0.3398], ["H", 0.3333, 0.5, 0.3398], ["H", 0.5, 0.8333, 0.3398], ["H", 0.6667, 0.6667, 0.3398], ["H", 0.6667, 0.1667, 0.3398], ["H", 0.8333, 0.5, 0.3398], ["H", 0.0, 0.8333, 0.3398], ["H", 1.0, 0.3333, 0.3398], ["Ga", 0.0034, 0.5048, 0.9999], ["Ga", 0.1679, 0.8354, 0.0019], ["Ga", 0.0019, 0.0049, 0.0036], ["Ga", 0.1638, 0.3321, 0.0003], ["Ga", 0.3343, 0.6709, 0.001], ["Ga", 0.329, 0.1647, 0.9988], ["Ga", 0.5003, 0.502, 0.0066], ["Ga", 0.6727, 0.8399, 0.9979], ["Ga", 0.4995, 0.001, 0.002], ["Ga", 0.6655, 0.3348, 0.0015], ["Ga", 0.8385, 0.6737, 0.9993], ["Ga", 0.8299, 0.1715, 0.999], ["N", 0.1669, 0.668, 0.0154], ["N", 0.3338, 0.0038, 0.0141], ["N", 0.1689, 0.1704, 0.015], ["N", 0.3318, 0.5005, 0.0132], ["N", 0.5051, 0.8349, 0.0131], ["N", 0.4954, 0.3327, 0.0135], ["N", 0.6678, 0.6697, 0.0131], ["N", 0.834, 0.0072, 0.0136], ["N", 0.6664, 0.1687, 0.0153], ["N", 0.8345, 0.5044, 0.0124], ["N", 0.0026, 0.8377, 0.0149], ["N", 0.9987, 0.3357, 0.0128], ["Ga", 0.1663, 0.6666, 0.0558], ["Ga", 0.3333, 0.0007, 0.0554], ["Ga", 0.1676, 0.1673, 0.0558], ["Ga", 0.3315, 0.4999, 0.0557], ["Ga", 0.5014, 0.8337, 0.0549], ["Ga", 0.4989, 0.3313, 0.0558], ["Ga", 0.6688, 0.6691, 0.0554], ["Ga", 0.8328, 0.0015, 0.0551], ["Ga", 0.6673, 0.1666, 0.0557], ["Ga", 0.8342, 0.501, 0.0546], ["Ga", 0.0007, 0.8337, 0.0558], ["Ga", 0.9991, 0.3332, 0.0547], ["N", 0.0, 0.5, 0.0687], ["N", 0.1667, 0.8333, 0.0687], ["N", 0.0, 0.0, 0.0687], ["N", 0.1667, 0.3333, 0.0687], ["N", 0.3333, 0.6667, 0.0687], ["N", 0.3333, 0.1667, 0.0687], ["N", 0.5, 0.5, 0.0687], ["N", 0.6667, 0.8333, 0.0687], ["N", 0.5, 0.0, 0.0687], ["N", 0.6667, 0.3333, 0.0687], ["N", 0.8333, 0.6667, 0.0687], ["N", 0.8333, 0.1667, 0.0687], ["Ga", 0.0, 0.5, 0.1102], ["Ga", 0.1667, 0.8333, 0.1102], ["Ga", 0.0, 0.0, 0.1102], ["Ga", 0.1667, 0.3333, 0.1102], ["Ga", 0.3333, 0.6667, 0.1102], ["Ga", 0.3333, 0.1667, 0.1102], ["Ga", 0.5, 0.5, 0.1102], ["Ga", 0.6667, 0.8333, 0.1102], ["Ga", 0.5, 0.0, 0.1102], ["Ga", 0.6667, 0.3333, 0.1102], ["Ga", 0.8333, 0.6667, 0.1102], ["Ga", 0.8333, 0.1667, 0.1102], ["N", 0.1667, 0.6667, 0.1238], ["N", 0.3333, 1.0, 0.1238], ["N", 0.1667, 0.1667, 0.1238], ["N", 0.3333, 0.5, 0.1238], ["N", 0.5, 0.8333, 0.1238], ["N", 0.5, 0.3333, 0.1238], ["N", 0.6667, 0.6667, 0.1238], ["N", 0.8333, 1.0, 0.1238], ["N", 0.6667, 0.1667, 0.1238], ["N", 0.8333, 0.5, 0.1238], ["N", 0.0, 0.8333, 0.1238], ["N", 1.0, 0.3333, 0.1238], ["Ga", 0.1667, 0.6667, 0.1654], ["Ga", 0.3333, 1.0, 0.1654], ["Ga", 0.1667, 0.1667, 0.1654], ["Ga", 0.3333, 0.5, 0.1654], ["Ga", 0.5, 0.8333, 0.1654], ["Ga", 0.5, 0.3333, 0.1654], ["Ga", 0.6667, 0.6667, 0.1654], ["Ga", 0.8333, 1.0, 0.1654], ["Ga", 0.6667, 0.1667, 0.1654], ["Ga", 0.8333, 0.5, 0.1654], ["Ga", 0.0, 0.8333, 0.1654], ["Ga", 1.0, 0.3333, 0.1654], ["N", 0.0, 0.5, 0.1789], ["N", 0.1667, 0.8333, 0.1789], ["N", 0.0, 0.0, 0.1789], ["N", 0.1667, 0.3333, 0.1789], ["N", 0.3333, 0.6667, 0.1789], ["N", 0.3333, 0.1667, 0.1789], ["N", 0.5, 0.5, 0.1789], ["N", 0.6667, 0.8333, 0.1789], ["N", 0.5, 0.0, 0.1789], ["N", 0.6667, 0.3333, 0.1789], ["N", 0.8333, 0.6667, 0.1789], ["N", 0.8333, 0.1667, 0.1789], ["Ga", 0.0, 0.5, 0.2205], ["Ga", 0.1667, 0.8333, 0.2205], ["Ga", 0.0, 0.0, 0.2205], ["Ga", 0.1667, 0.3333, 0.2205], ["Ga", 0.3333, 0.6667, 0.2205], ["Ga", 0.3333, 0.1667, 0.2205], ["Ga", 0.5, 0.5, 0.2205], ["Ga", 0.6667, 0.8333, 0.2205], ["Ga", 0.5, 0.0, 0.2205], ["Ga", 0.6667, 0.3333, 0.2205], ["Ga", 0.8333, 0.6667, 0.2205], ["Ga", 0.8333, 0.1667, 0.2205], ["N", 0.1667, 0.6667, 0.2341], ["N", 0.3333, 1.0, 0.2341], ["N", 0.1667, 0.1667, 0.2341], ["N", 0.3333, 0.5, 0.2341], ["N", 0.5, 0.8333, 0.2341], ["N", 0.5, 0.3333, 0.2341], ["N", 0.6667, 0.6667, 0.2341], ["N", 0.8333, 1.0, 0.2341], ["N", 0.6667, 0.1667, 0.2341], ["N", 0.8333, 0.5, 0.2341], ["N", 0.0, 0.8333, 0.2341], ["N", 1.0, 0.3333, 0.2341], ["H", 0.3333, 1.0, 0.2557], ["H", 0.1667, 0.1667, 0.2557], ["H", 0.3333, 0.5, 0.2557], ["H", 0.5, 0.8333, 0.2557], ["H", 0.6667, 0.6667, 0.2557], ["H", 0.6667, 0.1667, 0.2557], ["H", 0.8333, 0.5, 0.2557], ["H", 0.0, 0.8333, 0.2557], ["H", 1.0, 0.3333, 0.2557], ["O", 0.4192, 0.6203, 0.8957], ["O", 0.3127, 0.669, 0.6328], ["Si", 0.585, 0.8509, 0.8197], ["O", 0.431, 0.393, 0.7292], ["O", 0.3251, 0.4792, 0.8405], ["Si", 0.8215, 0.5607, 0.7759], ["Si", 0.7818, 0.8867, 0.7176], ["O", 0.1913, 0.7031, 0.9174], ["O", 0.328, 0.1879, 0.6365], ["O", 0.1633, 0.6376, 0.7584], ["Si", 0.94, 0.4395, 0.8179], ["O", 0.6301, 0.6063, 0.6695], ["O", 0.8404, 0.3781, 0.846], ["O", 0.146, 0.2935, 0.9621], ["Si", 0.0137, 0.1286, 0.6462], ["Si", 0.6414, 0.1715, 0.9518], ["La", 0.3236, 0.9516, 0.9201], ["Si", 0.6666, 0.7652, 0.6629], ["O", 0.6822, 0.7967, 0.8829], ["O", 0.4299, 0.4651, 0.6309], ["O", 0.0307, 0.5218, 0.6347], ["O", 0.7572, 0.6055, 0.8931], ["O", 0.9048, 0.3059, 0.7969], ["O", 0.6326, 0.1283, 0.8626], ["O", 0.9471, 0.2806, 0.6941], ["O", 0.356, 0.209, 0.8389], ["La", 0.9742, 0.5068, 0.7057], ["O", 0.7785, 0.6732, 0.787], ["Si", 0.521, 0.7689, 0.8822], ["O", 0.5273, 0.9309, 0.8008], ["O", 0.9943, 0.1231, 0.7781], ["O", 0.8188, 0.5311, 0.6807], ["Si", 0.6745, 0.4842, 0.6649], ["O", 0.7511, 0.2414, 0.7284], ["Si", 0.5435, 0.9595, 0.6644], ["O", 0.681, 0.4472, 0.6313], ["O", 0.493, 0.7952, 0.8495], ["O", 0.7973, 0.1949, 0.96], ["O", 0.8851, 0.1437, 0.635], ["O", 0.511, 0.0229, 0.9633], ["O", 0.5514, 0.3469, 0.682], ["Si", 0.1553, 0.4121, 0.845], ["O", 0.7511, 0.9306, 0.824], ["Si", 0.6533, 0.0775, 0.8936], ["La", 0.108, 0.2213, 0.7197], ["La", 0.9746, 0.3725, 0.9174], ["O", 0.8941, 0.8639, 0.7361], ["O", 0.9243, 0.5552, 0.8006], ["O", 0.1839, 0.8166, 0.9636], ["O", 0.8646, 0.7847, 0.8508], ["Si", 0.729, 0.6887, 0.8685], ["O", 0.3159, 0.6698, 0.963], ["O", 0.8657, 0.7254, 0.9624], ["Si", 0.0022, 0.8024, 0.7399], ["Si", 0.2148, 0.5251, 0.7561], ["O", 0.1641, 0.7995, 0.6352], ["O", 0.9064, 0.6296, 0.7457], ["O", 0.0536, 0.11, 0.6781], ["O", 0.1481, 0.177, 0.9148], ["Si", 0.1812, 0.6749, 0.9506], ["O", 0.0821, 0.8711, 0.7693], ["O", 0.5977, 0.1453, 0.9179], ["O", 0.4062, 0.1588, 0.7843], ["O", 0.0923, 0.8209, 0.7123], ["Si", 0.1732, 0.6584, 0.6461], ["Si", 0.7961, 0.164, 0.7052], ["La", 0.9401, 0.9045, 0.8052], ["Si", 0.0294, 0.2624, 0.7939], ["O", 0.1559, 0.2867, 0.6343], ["O", 0.0049, 0.0132, 0.963], ["O", 0.796, 0.8602, 0.6845], ["O", 0.3163, 0.3506, 0.6796], ["O", 0.8028, 0.4149, 0.9146], ["O", 0.582, 0.5696, 0.8524], ["O", 0.4751, 0.4223, 0.805], ["Si", 0.4527, 0.262, 0.8103], ["O", 0.1268, 0.3798, 0.8783], ["O", 0.2785, 0.1397, 0.9603], ["O", 0.0984, 0.5101, 0.8309], ["O", 0.0399, 0.5288, 0.9608], ["O", 0.6882, 0.4145, 0.7683], ["O", 0.6025, 0.2727, 0.8202], ["Si", 0.2396, 0.0435, 0.8483], ["O", 0.832, 0.0525, 0.7226], ["O", 0.6263, 0.786, 0.7292], ["O", 0.1632, 0.4505, 0.7255], ["O", 0.5567, 0.0049, 0.6324], ["La", 0.3641, 0.3898, 0.8918], ["O", 0.5361, 0.9109, 0.8985], ["Si", 0.4791, 0.5443, 0.8255], ["O", 0.1782, 0.6581, 0.6804], ["La", 0.9353, 0.016, 0.8789], ["O", 0.5336, 0.6845, 0.8068], ["O", 0.3043, 0.1463, 0.7066], ["O", 0.8154, 0.1317, 0.8989], ["La", 0.2825, 0.8559, 0.7857], ["O", 0.538, 0.4086, 0.9191], ["O", 0.6761, 0.0739, 0.6828], ["La", 0.5674, 0.5794, 0.7561], ["Si", 0.6724, 0.282, 0.8507], ["O", 0.2792, 0.0316, 0.8811], ["O", 0.0741, 0.2656, 0.8274], ["O", 0.7126, 0.8084, 0.6309], ["La", 0.3887, 0.7749, 0.7162], ["O", 0.6288, 0.2999, 0.9641], ["O", 0.4037, 0.9364, 0.68], ["O", 0.4317, 0.9453, 0.7469], ["O", 0.6177, 0.3512, 0.8734], ["La", 0.1992, 0.9675, 0.6734], ["Si", 0.4133, 0.309, 0.7005], ["Si", 0.8636, 0.8579, 0.9485], ["O", 0.0931, 0.043, 0.8458], ["La", 0.6093, 0.1553, 0.767], ["O", 0.9087, 0.8862, 0.9165], ["Si", 0.1482, 0.1581, 0.9483], ["Si", 0.3167, 0.3262, 0.6457], ["O", 0.0277, 0.0029, 0.6313], ["Si", 0.681, 0.4432, 0.9031], ["O", 0.3823, 0.6171, 0.7568], ["O", 0.7267, 0.8602, 0.9606], ["O", 0.5466, 0.8097, 0.671], ["O", 0.2315, 0.9278, 0.8271], ["O", 0.1623, 0.3986, 0.7795]]}, "structure_after_r2scan": {"lattice_angstrom": [[9.567, 5.524, 0.0], [-9.567, 5.524, 0.0], [0.0, 0.0, 47.119]], "sites_fractional": [["Ga", 0.0058, 0.5009, 0.5959], ["Ga", 0.1641, 0.8256, 0.5961], ["Ga", 0.9972, 0.9922, 0.5939], ["Ga", 0.1653, 0.3303, 0.5935], ["Ga", 0.333, 0.6653, 0.5947], ["Ga", 0.3314, 0.1654, 0.5964], ["Ga", 0.4952, 0.4966, 0.5941], ["Ga", 0.6689, 0.8303, 0.5947], ["Ga", 0.5045, 0.9993, 0.5955], ["Ga", 0.6712, 0.3445, 0.5944], ["Ga", 0.818, 0.6484, 0.5967], ["Ga", 0.8376, 0.1618, 0.5978], ["N", 0.1679, 0.6664, 0.5803], ["N", 0.3332, 0.9983, 0.5838], ["N", 0.1667, 0.1633, 0.5808], ["N", 0.3287, 0.4978, 0.5805], ["N", 0.5026, 0.8319, 0.5817], ["N", 0.4992, 0.3295, 0.5818], ["N", 0.6623, 0.66, 0.581], ["N", 0.8331, 0.9974, 0.5809], ["N", 0.6734, 0.1734, 0.5837], ["N", 0.84, 0.4989, 0.5808], ["N", 0.9922, 0.8204, 0.5836], ["N", 0.9992, 0.331, 0.5824], ["Ga", 0.1667, 0.6665, 0.5401], ["Ga", 0.3331, 0.9998, 0.5413], ["Ga", 0.1671, 0.1665, 0.5401], ["Ga", 0.3324, 0.5001, 0.5399], ["Ga", 0.5003, 0.8327, 0.5405], ["Ga", 0.4996, 0.3325, 0.5403], ["Ga", 0.6665, 0.6661, 0.5402], ["Ga", 0.8333, 0.0002, 0.5403], ["Ga", 0.6688, 0.1683, 0.5413], ["Ga", 0.8351, 0.5005, 0.54], ["Ga", 0.9985, 0.8305, 0.5412], ["Ga", 0.9995, 0.3332, 0.5409], ["N", 0.0, 0.5, 0.5268], ["N", 0.1667, 0.8333, 0.5268], ["N", 0.0, 0.0, 0.5268], ["N", 0.1667, 0.3333, 0.5268], ["N", 0.3333, 0.6667, 0.5268], ["N", 0.3333, 0.1667, 0.5268], ["N", 0.5, 0.5, 0.5268], ["N", 0.6667, 0.8333, 0.5268], ["N", 0.5, 0.0, 0.5268], ["N", 0.6667, 0.3333, 0.5268], ["N", 0.8333, 0.6667, 0.5268], ["N", 0.8333, 0.1667, 0.5268], ["Ga", 0.0, 0.5, 0.4852], ["Ga", 0.1667, 0.8333, 0.4852], ["Ga", 0.0, 0.0, 0.4852], ["Ga", 0.1667, 0.3333, 0.4852], ["Ga", 0.3333, 0.6667, 0.4852], ["Ga", 0.3333, 0.1667, 0.4852], ["Ga", 0.5, 0.5, 0.4852], ["Ga", 0.6667, 0.8333, 0.4852], ["Ga", 0.5, 0.0, 0.4852], ["Ga", 0.6667, 0.3333, 0.4852], ["Ga", 0.8333, 0.6667, 0.4852], ["Ga", 0.8333, 0.1667, 0.4852], ["N", 0.1667, 0.6667, 0.4716], ["N", 0.3333, 1.0, 0.4716], ["N", 0.1667, 0.1667, 0.4716], ["N", 0.3333, 0.5, 0.4716], ["N", 0.5, 0.8333, 0.4716], ["N", 0.5, 0.3333, 0.4716], ["N", 0.6667, 0.6667, 0.4716], ["N", 0.8333, 1.0, 0.4716], ["N", 0.6667, 0.1667, 0.4716], ["N", 0.8333, 0.5, 0.4716], ["N", 0.0, 0.8333, 0.4716], ["N", 1.0, 0.3333, 0.4716], ["Ga", 0.1667, 0.6667, 0.4301], ["Ga", 0.3333, 1.0, 0.4301], ["Ga", 0.1667, 0.1667, 0.4301], ["Ga", 0.3333, 0.5, 0.4301], ["Ga", 0.5, 0.8333, 0.4301], ["Ga", 0.5, 0.3333, 0.4301], ["Ga", 0.6667, 0.6667, 0.4301], ["Ga", 0.8333, 1.0, 0.4301], ["Ga", 0.6667, 0.1667, 0.4301], ["Ga", 0.8333, 0.5, 0.4301], ["Ga", 0.0, 0.8333, 0.4301], ["Ga", 1.0, 0.3333, 0.4301], ["N", 0.0, 0.5, 0.4165], ["N", 0.1667, 0.8333, 0.4165], ["N", 0.0, 0.0, 0.4165], ["N", 0.1667, 0.3333, 0.4165], ["N", 0.3333, 0.6667, 0.4165], ["N", 0.3333, 0.1667, 0.4165], ["N", 0.5, 0.5, 0.4165], ["N", 0.6667, 0.8333, 0.4165], ["N", 0.5, 0.0, 0.4165], ["N", 0.6667, 0.3333, 0.4165], ["N", 0.8333, 0.6667, 0.4165], ["N", 0.8333, 0.1667, 0.4165], ["Ga", 0.0, 0.5, 0.375], ["Ga", 0.1667, 0.8333, 0.375], ["Ga", 0.0, 0.0, 0.375], ["Ga", 0.1667, 0.3333, 0.375], ["Ga", 0.3333, 0.6667, 0.375], ["Ga", 0.3333, 0.1667, 0.375], ["Ga", 0.5, 0.5, 0.375], ["Ga", 0.6667, 0.8333, 0.375], ["Ga", 0.5, 0.0, 0.375], ["Ga", 0.6667, 0.3333, 0.375], ["Ga", 0.8333, 0.6667, 0.375], ["Ga", 0.8333, 0.1667, 0.375], ["N", 0.1667, 0.6667, 0.3614], ["N", 0.3333, 1.0, 0.3614], ["N", 0.1667, 0.1667, 0.3614], ["N", 0.3333, 0.5, 0.3614], ["N", 0.5, 0.8333, 0.3614], ["N", 0.5, 0.3333, 0.3614], ["N", 0.6667, 0.6667, 0.3614], ["N", 0.8333, 1.0, 0.3614], ["N", 0.6667, 0.1667, 0.3614], ["N", 0.8333, 0.5, 0.3614], ["N", 0.0, 0.8333, 0.3614], ["N", 1.0, 0.3333, 0.3614], ["H", 0.3333, 1.0, 0.3398], ["H", 0.1667, 0.1667, 0.3398], ["H", 0.3333, 0.5, 0.3398], ["H", 0.5, 0.8333, 0.3398], ["H", 0.6667, 0.6667, 0.3398], ["H", 0.6667, 0.1667, 0.3398], ["H", 0.8333, 0.5, 0.3398], ["H", 0.0, 0.8333, 0.3398], ["H", 1.0, 0.3333, 0.3398], ["Ga", 0.0029, 0.504, 0.9998], ["Ga", 0.1684, 0.8353, 0.0009], ["Ga", 0.0018, 0.0045, 0.0032], ["Ga", 0.1625, 0.3316, 0.0004], ["Ga", 0.3343, 0.67, 0.0006], ["Ga", 0.3288, 0.1655, 0.9984], ["Ga", 0.5004, 0.502, 0.0063], ["Ga", 0.6734, 0.8394, 0.9974], ["Ga", 0.4991, 0.0008, 0.001], ["Ga", 0.665, 0.3338, 0.0007], ["Ga", 0.8384, 0.6727, 0.999], ["Ga", 0.8298, 0.1711, 0.9984], ["N", 0.1673, 0.6684, 0.0151], ["N", 0.3339, 0.0039, 0.0136], ["N", 0.1685, 0.17, 0.015], ["N", 0.3315, 0.5, 0.0133], ["N", 0.5052, 0.8349, 0.0127], ["N", 0.4959, 0.3326, 0.0134], ["N", 0.6683, 0.6696, 0.0131], ["N", 0.8342, 0.0069, 0.0135], ["N", 0.666, 0.1679, 0.0149], ["N", 0.8339, 0.5034, 0.0123], ["N", 0.0034, 0.8375, 0.0146], ["N", 0.9976, 0.3352, 0.013], ["Ga", 0.1663, 0.6668, 0.0555], ["Ga", 0.3333, 0.0006, 0.0549], ["Ga", 0.1675, 0.1672, 0.0556], ["Ga", 0.3313, 0.4998, 0.0556], ["Ga", 0.5015, 0.8339, 0.0545], ["Ga", 0.499, 0.3311, 0.0555], ["Ga", 0.6689, 0.6692, 0.0553], ["Ga", 0.8328, 0.0016, 0.0548], ["Ga", 0.6671, 0.1664, 0.0554], ["Ga", 0.834, 0.5008, 0.0544], ["Ga", 0.0011, 0.8338, 0.0555], ["Ga", 0.9987, 0.333, 0.0546], ["N", 0.0, 0.5, 0.0687], ["N", 0.1667, 0.8333, 0.0687], ["N", 0.0, 0.0, 0.0687], ["N", 0.1667, 0.3333, 0.0687], ["N", 0.3333, 0.6667, 0.0687], ["N", 0.3333, 0.1667, 0.0687], ["N", 0.5, 0.5, 0.0687], ["N", 0.6667, 0.8333, 0.0687], ["N", 0.5, 0.0, 0.0687], ["N", 0.6667, 0.3333, 0.0687], ["N", 0.8333, 0.6667, 0.0687], ["N", 0.8333, 0.1667, 0.0687], ["Ga", 0.0, 0.5, 0.1102], ["Ga", 0.1667, 0.8333, 0.1102], ["Ga", 0.0, 0.0, 0.1102], ["Ga", 0.1667, 0.3333, 0.1102], ["Ga", 0.3333, 0.6667, 0.1102], ["Ga", 0.3333, 0.1667, 0.1102], ["Ga", 0.5, 0.5, 0.1102], ["Ga", 0.6667, 0.8333, 0.1102], ["Ga", 0.5, 0.0, 0.1102], ["Ga", 0.6667, 0.3333, 0.1102], ["Ga", 0.8333, 0.6667, 0.1102], ["Ga", 0.8333, 0.1667, 0.1102], ["N", 0.1667, 0.6667, 0.1238], ["N", 0.3333, 1.0, 0.1238], ["N", 0.1667, 0.1667, 0.1238], ["N", 0.3333, 0.5, 0.1238], ["N", 0.5, 0.8333, 0.1238], ["N", 0.5, 0.3333, 0.1238], ["N", 0.6667, 0.6667, 0.1238], ["N", 0.8333, 1.0, 0.1238], ["N", 0.6667, 0.1667, 0.1238], ["N", 0.8333, 0.5, 0.1238], ["N", 0.0, 0.8333, 0.1238], ["N", 1.0, 0.3333, 0.1238], ["Ga", 0.1667, 0.6667, 0.1654], ["Ga", 0.3333, 1.0, 0.1654], ["Ga", 0.1667, 0.1667, 0.1654], ["Ga", 0.3333, 0.5, 0.1654], ["Ga", 0.5, 0.8333, 0.1654], ["Ga", 0.5, 0.3333, 0.1654], ["Ga", 0.6667, 0.6667, 0.1654], ["Ga", 0.8333, 1.0, 0.1654], ["Ga", 0.6667, 0.1667, 0.1654], ["Ga", 0.8333, 0.5, 0.1654], ["Ga", 0.0, 0.8333, 0.1654], ["Ga", 1.0, 0.3333, 0.1654], ["N", 0.0, 0.5, 0.1789], ["N", 0.1667, 0.8333, 0.1789], ["N", 0.0, 0.0, 0.1789], ["N", 0.1667, 0.3333, 0.1789], ["N", 0.3333, 0.6667, 0.1789], ["N", 0.3333, 0.1667, 0.1789], ["N", 0.5, 0.5, 0.1789], ["N", 0.6667, 0.8333, 0.1789], ["N", 0.5, 0.0, 0.1789], ["N", 0.6667, 0.3333, 0.1789], ["N", 0.8333, 0.6667, 0.1789], ["N", 0.8333, 0.1667, 0.1789], ["Ga", 0.0, 0.5, 0.2205], ["Ga", 0.1667, 0.8333, 0.2205], ["Ga", 0.0, 0.0, 0.2205], ["Ga", 0.1667, 0.3333, 0.2205], ["Ga", 0.3333, 0.6667, 0.2205], ["Ga", 0.3333, 0.1667, 0.2205], ["Ga", 0.5, 0.5, 0.2205], ["Ga", 0.6667, 0.8333, 0.2205], ["Ga", 0.5, 0.0, 0.2205], ["Ga", 0.6667, 0.3333, 0.2205], ["Ga", 0.8333, 0.6667, 0.2205], ["Ga", 0.8333, 0.1667, 0.2205], ["N", 0.1667, 0.6667, 0.2341], ["N", 0.3333, 1.0, 0.2341], ["N", 0.1667, 0.1667, 0.2341], ["N", 0.3333, 0.5, 0.2341], ["N", 0.5, 0.8333, 0.2341], ["N", 0.5, 0.3333, 0.2341], ["N", 0.6667, 0.6667, 0.2341], ["N", 0.8333, 1.0, 0.2341], ["N", 0.6667, 0.1667, 0.2341], ["N", 0.8333, 0.5, 0.2341], ["N", 0.0, 0.8333, 0.2341], ["N", 1.0, 0.3333, 0.2341], ["H", 0.3333, 1.0, 0.2557], ["H", 0.1667, 0.1667, 0.2557], ["H", 0.3333, 0.5, 0.2557], ["H", 0.5, 0.8333, 0.2557], ["H", 0.6667, 0.6667, 0.2557], ["H", 0.6667, 0.1667, 0.2557], ["H", 0.8333, 0.5, 0.2557], ["H", 0.0, 0.8333, 0.2557], ["H", 1.0, 0.3333, 0.2557], ["O", 0.4299, 0.6269, 0.8948], ["O", 0.3131, 0.6686, 0.6327], ["Si", 0.5788, 0.8532, 0.8175], ["O", 0.4947, 0.4051, 0.7252], ["O", 0.3318, 0.4875, 0.8414], ["Si", 0.834, 0.583, 0.778], ["Si", 0.7881, 0.9051, 0.718], ["O", 0.1879, 0.6918, 0.9169], ["O", 0.3285, 0.1914, 0.6361], ["O", 0.2222, 0.6866, 0.7601], ["Si", 0.9496, 0.4563, 0.8193], ["O", 0.6266, 0.6225, 0.6701], ["O", 0.8418, 0.3831, 0.8457], ["O", 0.139, 0.2923, 0.9624], ["Si", 0.0181, 0.136, 0.6468], ["Si", 0.6426, 0.1702, 0.951], ["La", 0.3271, 0.9419, 0.9176], ["Si", 0.6695, 0.7824, 0.6631], ["O", 0.6924, 0.8055, 0.8814], ["O", 0.435, 0.4681, 0.6304], ["O", 0.0322, 0.5259, 0.6341], ["O", 0.7738, 0.6137, 0.8885], ["O", 0.9252, 0.3346, 0.7959], ["O", 0.6339, 0.1333, 0.8616], ["O", 0.9519, 0.2933, 0.6907], ["O", 0.3661, 0.2278, 0.8409], ["La", 0.9667, 0.5162, 0.7053], ["O", 0.787, 0.6946, 0.7869], ["Si", 0.5307, 0.7745, 0.8809], ["O", 0.5234, 0.9368, 0.7996], ["O", 0.0239, 0.1666, 0.7742], ["O", 0.8278, 0.5634, 0.6788], ["Si", 0.6859, 0.5162, 0.6622], ["O", 0.7586, 0.2658, 0.7248], ["Si", 0.5446, 0.9706, 0.664], ["O", 0.712, 0.5102, 0.6272], ["O", 0.4981, 0.7984, 0.8485], ["O", 0.7968, 0.1908, 0.9596], ["O", 0.8898, 0.1489, 0.6345], ["O", 0.5111, 0.0211, 0.9623], ["O", 0.5636, 0.3606, 0.673], ["Si", 0.1623, 0.4206, 0.8459], ["O", 0.7456, 0.9333, 0.8199], ["Si", 0.6595, 0.0832, 0.8922], ["La", 0.1111, 0.2445, 0.7193], ["La", 0.9818, 0.3759, 0.9166], ["O", 0.9023, 0.8809, 0.7354], ["O", 0.9351, 0.5759, 0.8029], ["O", 0.1883, 0.8161, 0.9626], ["O", 0.8758, 0.8049, 0.8487], ["Si", 0.7403, 0.7008, 0.8657], ["O", 0.315, 0.664, 0.9625], ["O", 0.8682, 0.723, 0.9622], ["Si", 0.0102, 0.8198, 0.7408], ["Si", 0.2211, 0.5411, 0.757], ["O", 0.1683, 0.8025, 0.6353], ["O", 0.9224, 0.6481, 0.7477], ["O", 0.0601, 0.1217, 0.6787], ["O", 0.1428, 0.1802, 0.9151], ["Si", 0.1809, 0.6712, 0.9504], ["O", 0.0871, 0.8949, 0.77], ["O", 0.6033, 0.148, 0.917], ["O", 0.4051, 0.17, 0.7851], ["O", 0.1009, 0.8346, 0.7135], ["Si", 0.1749, 0.66, 0.6466], ["Si", 0.8023, 0.1807, 0.7033], ["La", 0.9411, 0.9312, 0.8035], ["Si", 0.0534, 0.2963, 0.7933], ["O", 0.161, 0.2931, 0.6347], ["O", 0.0064, 0.012, 0.9628], ["O", 0.799, 0.8779, 0.6845], ["O", 0.3284, 0.3591, 0.68], ["O", 0.8119, 0.4226, 0.9134], ["O", 0.5949, 0.585, 0.849], ["O", 0.475, 0.4301, 0.8039], ["Si", 0.4557, 0.2738, 0.8113], ["O", 0.1343, 0.3813, 0.879], ["O", 0.2805, 0.1483, 0.9601], ["O", 0.1032, 0.5211, 0.8344], ["O", 0.0391, 0.5275, 0.9609], ["O", 0.7028, 0.4366, 0.7696], ["O", 0.6059, 0.2841, 0.82], ["Si", 0.2542, 0.0606, 0.8505], ["O", 0.8384, 0.0722, 0.722], ["O", 0.6344, 0.8062, 0.7305], ["O", 0.0995, 0.437, 0.7353], ["O", 0.56, 0.0149, 0.6318], ["La", 0.3775, 0.3961, 0.8912], ["O", 0.5429, 0.9158, 0.8971], ["Si", 0.48, 0.5531, 0.8242], ["O", 0.1777, 0.6568, 0.6808], ["La", 0.9516, 0.0231, 0.8797], ["O", 0.5197, 0.6863, 0.8039], ["O", 0.3342, 0.1554, 0.7027], ["O", 0.822, 0.1371, 0.8969], ["La", 0.2989, 0.9006, 0.7862], ["O", 0.558, 0.434, 0.9188], ["O", 0.6786, 0.0866, 0.6818], ["La", 0.5756, 0.5863, 0.7542], ["Si", 0.6743, 0.2886, 0.8505], ["O", 0.2825, 0.0554, 0.8845], ["O", 0.0811, 0.2773, 0.8271], ["O", 0.7162, 0.8186, 0.6309], ["La", 0.4008, 0.8, 0.7182], ["O", 0.63, 0.2985, 0.9634], ["O", 0.4029, 0.9432, 0.6789], ["O", 0.4541, 0.9836, 0.746], ["O", 0.6189, 0.3555, 0.8737], ["La", 0.1993, 0.9726, 0.6733], ["Si", 0.4394, 0.3173, 0.6968], ["Si", 0.8657, 0.8555, 0.9483], ["O", 0.1055, 0.0514, 0.8446], ["La", 0.6237, 0.1864, 0.7648], ["O", 0.9125, 0.8824, 0.9165], ["Si", 0.1465, 0.16, 0.9484], ["Si", 0.3222, 0.3317, 0.646], ["O", 0.0305, 0.0089, 0.632], ["Si", 0.6949, 0.4572, 0.9018], ["O", 0.3699, 0.5811, 0.7431], ["O", 0.7281, 0.8572, 0.9603], ["O", 0.5482, 0.8229, 0.6707], ["O", 0.2731, 0.9508, 0.8324], ["O", 0.1955, 0.4437, 0.7852]]}, "definitions": "The barrier for holes is the channel's valence edge less the insulator's, and that for electrons is the insulator's conduction edge less the channel's. By our own rule, the glass's valence edge passes over one filled level for every 20 anions, which in oxides usually puts it 0.2 to 0.7 eV under the highest, and with nitrogen can put it further. Its conduction edge passes over up to as many empty levels that are spread over fewer than ten atoms.", "run_times": ["r²SCAN and HSE06 on the channel's crystal (4 atoms): 11 s on 16 vCPUs (Intel Xeon).", "melt, quench and vibrations of the glass with PET-MAD, 6 runs (114 atoms): 1,766 to 1,977 s each on 4 vCPUs (AMD EPYC).", "r²SCAN relaxation of the glass in the DFT code, 6 runs (114 atoms): 134 to 541 s each on 16 vCPUs (AMD EPYC, Intel Xeon).", "levels of the glass in the DFT code, once with HSE06 and twice with dielectric-dependent PBE0, 6 runs (114 atoms): 305 to 503 s each on 16 vCPUs (AMD EPYC, Intel Xeon).", "melt and quench of the insulator on the channel with PET-MAD, 10 runs (291 atoms): 707 to 1,749 s each on 16 vCPUs (AMD EPYC, Intel Xeon).", "r²SCAN relaxation of the stack in the DFT code, 10 runs (381 atoms): 440 to 831 s each on 16 vCPUs (AMD EPYC, Intel Xeon)."]}